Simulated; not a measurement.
{"formula": "Zr3GaO", "space_group": "Cmcm", "property": "phonon spectrum", "method": {"name": "harmonic phonons by finite displacements in r²SCAN", "program": "The DFT code for the forces and phonopy 4.13 for the interpolation, with our own scripts for the force constants and sums", "known_error": "In our tests on crystals that r²SCAN makes metals without moments, the entropy at 298 K was typically 2% from the measured one and at worst 13% too low (13 crystals), the highest optical frequency at Γ, without any longitudinal shift, typically 4% and at worst 14% (14), and the zone's boundary wasn't tested."}, "notes": ["The force constants are from frozen waves at 14 distinct wavevectors, on a superlattice that is at least 13 Å across.", "The electrons are smeared by 0.15 eV, which weakens any anomaly that comes from the Fermi surface.", "The sums over the modes are given whether or not the crystal survives to each temperature, and leave out anharmonicity, thermal expansion and the electrons' part.", "The k-points can move a metal's low modes far: in our tests a denser mesh raised one by half in one metal, and made a large imaginary one real in another.", "An instability that the Fermi surface causes between the calculated wavevectors could be missed, as could a weak one to a uniform strain.", "The Debye temperature is that of a Debye spectrum with the same mean frequency, and can lie far from the usual one, which rests on the sound waves.", "The dispersion's lines are in the reciprocal axes of the conventional cell, and run from Γ up to the wave that doubles the primitive cell. A point with * is interpolated, which is least sure for the lowest branches, and can make a real mode imaginary.", "Wavevectors q are in the reciprocal axes of the conventional cell. After ≡ comes the shortest equivalent one."], "structure": {"cell": {"a": 3.482, "b": 11.176, "c": 8.711}, "sites": [["Zr", "4c", 0, 0.0546, 0.25], ["Zr", "8f", 0, 0.368, 0.0502], ["Ga", "4c", 0, 0.7471, 0.25], ["O", "4a", 0, 0, 0]], "relaxed_in": "r²SCAN", "starting_structure": "a calculated one from the Alexandria database"}, "values": {"has_imaginary_modes": false, "highest_frequency_cm-1": 439, "optical_frequencies_at_gamma_cm-1": [111, 114, 121, 127, 140, 143, 150, 165, 168, 172, 175, 179, 194, 195, 200, 204, 210, 219, 232, 232, 241, 362, 369, 376, 378, 419, 439], "frequencies_at_zone_boundary_cm-1": {"q = (0, 0, 1/2)": [61, 61, 71, 71, 109, 109, 142, 142, 142, 142, 153, 153, 173, 173, 184, 184, 204, 204, 216, 216, 228, 228, 233, 233, 371, 371, 375, 375, 429, 429], "q = (1, 0, 1/2) ≡ (0, 1, 1/2)": [79, 79, 116, 116, 118, 118, 131, 131, 151, 151, 165, 165, 165, 165, 189, 189, 198, 198, 216, 216, 225, 225, 235, 235, 370, 370, 383, 383, 424, 424], "q = (1, 0, 0) ≡ (0, 1, 0)": [91, 92, 99, 105, 106, 114, 131, 145, 147, 148, 151, 164, 167, 169, 184, 185, 201, 209, 213, 220, 222, 229, 232, 245, 370, 371, 375, 392, 413, 435], "q = (1/2, 1/2, 0)": [103, 104, 133, 136, 138, 139, 157, 160, 164, 168, 170, 172, 175, 177, 191, 198, 204, 208, 210, 219, 220, 229, 231, 240, 368, 371, 374, 390, 409, 432], "q = (1/2, 1/2, 1/2)": [104, 104, 135, 135, 140, 140, 160, 160, 167, 167, 172, 172, 178, 178, 185, 185, 210, 210, 220, 220, 226, 226, 235, 235, 373, 373, 381, 381, 422, 422]}, "dispersion_cm-1": {"(ζ, 0, 0)": {"ζ = 0": [0, 0, 0, 111, 114, 121, 127, 140, 143, 150, 165, 168, 172, 175, 179, 194, 195, 200, 204, 210, 219, 232, 233, 241, 362, 369, 376, 378, 419, 439], "ζ = 1/2": [93, 107, 138, 138, 140, 143, 154, 157, 161, 162, 165, 175, 182, 188, 188, 198, 199, 207, 212, 217, 222, 227, 233, 239, 370, 371, 374, 390, 409, 432], "ζ = 1": [91, 92, 99, 105, 106, 114, 131, 145, 147, 148, 151, 164, 167, 169, 184, 185, 201, 209, 213, 220, 222, 229, 232, 245, 370, 371, 375, 392, 413, 435]}, "(0, ζ, 0)": {"ζ = 0": [0, 0, 0, 111, 114, 121, 127, 140, 143, 150, 165, 168, 172, 175, 179, 194, 195, 200, 204, 210, 219, 232, 233, 241, 362, 369, 376, 378, 419, 439], "ζ = 1/2": [47, 61, 74, 111, 120, 125, 130, 135, 137, 151, 155, 156, 176, 179, 182, 195, 196, 201, 205, 218, 223, 227, 232, 244, 370, 371, 375, 387, 415, 436], "ζ = 1": [91, 92, 99, 105, 106, 114, 131, 145, 147, 148, 151, 164, 167, 169, 184, 185, 201, 209, 213, 220, 222, 229, 232, 245, 370, 371, 375, 392, 413, 435]}, "(0, 0, ζ)": {"ζ = 0": [0, 0, 0, 111, 114, 121, 127, 140, 143, 150, 165, 168, 172, 175, 179, 194, 195, 200, 204, 210, 219, 232, 233, 241, 362, 369, 376, 378, 419, 439], "ζ = 1/4*": [30, 37, 58, 92, 97, 133, 134, 144, 144, 147, 148, 166, 172, 173, 176, 192, 201, 205, 208, 211, 224, 230, 234, 238, 365, 371, 374, 377, 422, 436], "ζ = 1/2": [61, 61, 71, 71, 109, 109, 142, 142, 142, 142, 153, 153, 173, 173, 184, 184, 204, 204, 216, 216, 228, 228, 233, 233, 371, 371, 375, 375, 429, 429]}}, "density_of_states": {"bin_width_cm-1": 25, "percent_of_modes": [0, 0, 2, 5, 7, 13, 16, 12, 16, 9, 0, 0, 0, 0, 8, 5, 4, 3]}, "mean_frequency_cm-1": 213, "mean_frequency_by_element_cm-1": {"Zr": 170, "Ga": 176, "O": 380}, "debye_temperature_of_the_mean_frequency_K": 409, "widest_gap_cm-1": 117, "branch_groups": [{"branches": 24, "range_cm-1": [0, 245], "kinetic_energy_percent": {"Zr": 74, "Ga": 25}}, {"branches": 6, "range_cm-1": [362, 439], "kinetic_energy_percent": {"O": 96}}], "zero_point_energy_meV_per_atom": 39.7, "vibrational_free_energy_meV_per_atom": {"50 K": 39, "100 K": 37, "200 K": 23, "298 K": -2, "600 K": -118, "1000 K": -331}, "vibrational_entropy_J_per_K_mol_atoms": {"50 K": 1.7, "100 K": 7.7, "200 K": 19.5, "298 K": 28.1, "600 K": 44.6, "1000 K": 57.1}, "isochoric_heat_capacity_J_per_K_mol_atoms": {"50 K": 4.6, "100 K": 13.0, "200 K": 20.2, "298 K": 22.6, "600 K": 24.3, "1000 K": 24.7}, "isochoric_specific_heat_at_298_K_J_per_g_K": 0.314, "mean_on_site_force_constant_N_per_m": {"Zr": 169, "Ga": 139, "O": 139}, "rms_displacement_along_one_axis_at_298_K_Å": {"Zr": 0.065, "Ga": 0.073, "O": 0.073}, "rms_displacement_along_one_axis_at_0_K_Å": {"Zr": 0.035, "Ga": 0.039, "O": 0.054}, "rms_displacement_by_axis_at_298_K_Å": {"Zr": {"a": 0.065, "b": 0.067, "c": 0.063}, "Ga": {"a": 0.076, "b": 0.075, "c": 0.068}, "O": {"a": 0.074, "b": 0.072, "c": 0.072}}}, "ground_state": {"method": "r²SCAN", "program": "dft", "energy_above_hull_meV_per_atom": 0, "magnetic_order": "none"}, "notes_on_the_results": {"notes": ["The zone's boundary is listed only where a wave doubles the cell. The softest mode there has 75% of its kinetic energy on Zr and 20% on Ga, and moves the atoms mostly along b."]}, "run_times": {"this_property": ["r²SCAN single point, 101 runs: from 16 s (10 atoms, 768 k-points) to 8.4 min (40 atoms, 192 k-points) on 16 vCPUs, summing to 3.1 h.", "phonopy, phonon spectrum and thermal properties from given force constants (10 atoms): 2 s on 4 vCPUs (Intel Xeon).", "phonopy, phonon density of states from given force constants (10 atoms): 2 s on 4 vCPUs (Intel Xeon).", "phonopy, phonon dispersion from given force constants (10 atoms): 1 s on 4 vCPUs (Intel Xeon).", "Together these used 49 vCPU-hours."]}}